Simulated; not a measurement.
{"formula": "Ba2Pd5Sb", "space_group": "I4mm", "property": "optical response and colour of a metal", "method": {"name": "r²SCAN", "program": "dft", "known_error": "In our tests on 21 metals, its reflectance near 633 nm missed the measured one by 4 percentage points in the median, but by 19 to 28 in copper, TiN and AuAl₂, and in an earlier test by 38 in VN."}, "notes": ["The spectrum is that of independent particles, without local fields or spin–orbit coupling. The free electrons' damping isn't calculated, but taken as 0.1 eV. The transitions between bands are smeared by 0.1 eV, and their lifetimes, which would smooth peaks and dips, are left out.", "A reflectance is a flat surface's at normal incidence, and the colour is that of its mirror reflection in daylight. They and ε are means over polarisations. The film is free-standing and has that mean ε, and the sunlight is AM1.5G. The sphere is far smaller than the wavelength, and a value for a range is a mean over photon energy. The dip is the lowest clear local minimum from 390 to 750 nm, and its place is only rough.", "The lowest plasmon is taken as the first energy at which ε₁ rises through zero with an ε₂ under 2, or under 5 if that zero is sharp. The strongest peak of energy loss can lie far higher. Over 8 eV ε₁ often grazes zero, so the plasmon can be many eV wide, and another zero could have counted. Its energy hasn't been tested against measurement."], "values": {"unscreened_plasma_energy_of_free_electrons_eV": 2.45, "least_unscreened_plasma_energy_over_polarisations_eV": 1.37, "polarisation_of_plasmon_and_onset": "across c", "lowest_plasmon_eV": 9.37, "interband_onset_eV": null, "reflectance_percent": {"450 nm": 39, "550 nm": 46, "633 nm": 49, "650 nm": 49}, "permittivity_at_633_nm": {"ε1": 1.8, "ε2": 17}, "dip_in_reflectance": {"wavelength_nm": 420, "reflectance_percent": 37}, "interband_ε2": {"0.5 eV": 22, "0.75 eV": 14, "1 eV": 7.6, "1.25 eV": 12, "1.5 eV": 24, "2 eV": 16, "3 eV": 9.5, "5 eV": 5.2}, "colour_CIELAB": {"L*": 73, "a*": 0, "b*": 7, "C*": 7}, "sunlight_absorbed_by_an_opaque_piece_percent": 54, "daylight_through_a_10_nm_film_percent": 32, "width_of_hyperbolic_range_eV": 0.0, "absorption_of_a_small_sphere_in_water_um2_per_um3": {"400 to 700 nm": 19, "700 to 1350 nm": 5.2}, "mean_interband_ε2_from_800_to_2500_nm": 14}, "structure": {"cell": {"a": 6.297, "c": 10.054}, "sites": [["Ba", "4b", 0, 0.5, 0], ["Pd", "2a", 0, 0, 0.054], ["Pd", "8c", 0.2139, 0.2139, 0.2483], ["Sb", "2a", 0, 0, 0.7941]], "relaxed_in": "r²SCAN", "starting_structure": "a calculated one from the Alexandria database"}, "ground_state": {"method": "r²SCAN", "program": "dft", "energy_above_hull_meV_per_atom": 76, "magnetic_order": "none"}, "notes_on_the_results": {"notes": ["The free electrons' plasma energy is 2.45 eV (2.8 across c and 1.4 along c). The plasmon is given for light polarised across c, where the crystal conducts best. That polarisation's ε₁ first rises through zero at 0.98 eV, but with an ε₂ of 11 that is too damped to count as a plasmon. The lowest zero that is sharp, or has little loss, is the plasmon at 9.37 eV.", "Up to 8 eV, the mean ε₂ of the transitions between bands has a local peak of 24 at 1.6 eV. For light polarised across c, the ε₂ of the transitions between bands is already over 1 at 0.3 eV, the lowest energy that is looked at, so no onset is given. A clear window, in which it stays under 1 just above the plasmon, is looked for only where the plasmon lies under 5 eV.", "At 633 nm, by axis, ε is 3.5 + 16i across c and −1.5 + 19i along c. Depending on the polarisation, it reflects 46% across c and 54% along c, a contrast of 8 points.", "The absorption of a small sphere of it in water has no strong, clear peak between 0.5 and 5 eV, but rises to 83 μm² per μm³ by 5 eV. The sphere's plasmon needs ε₁ near −3.5 and a small ε₂.", "From 3.48 eV to 4.60 eV, ε₁ is negative for one polarisation and positive for another, and that is the widest of several such stretches. But to count as hyperbolic it has to be larger in size than ε₂ in both, and no such range is 0.05 eV wide. Within that stretch it comes nearest at 4.04 eV, where ε is −2.2 + 7.2i across c and 3.2 + 7.9i along c."]}, "run_times": {"this_property": ["r²SCAN single point with independent-particle optics (8 atoms, 7×7×7 k-mesh, 154 bands, k·p interpolation between the k-points): 2.0 min on 4 vCPUs (AMD EPYC)."]}}